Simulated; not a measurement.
{"formula": "KYTeSe", "space_group": "R3m", "property": "relaxed structure and formation energy", "method": {"name": "r²SCAN+rVV10", "program": "dft"}, "notes": ["A learned potential took the relaxation's first steps, and DFT finished it. No distortion of lower symmetry was looked for, except any that an order of spins or orbitals brings, so the crystal may be unstable against one.", "The values with spin–orbit coupling rest on a further run, with no atom moved. All the others leave it out.", "The hull is built from a list of measured and predicted phases of these elements, in the same method. Most of those were relaxed by a learned potential and then loosely by DFT, which in a few left the potential's cell as it was.", "In our tests the cohesive energies of 22 transition metals missed by 0.4 eV per atom on average, and a compound carries its elements' errors in proportion.", "Our list of phases has no other structure of this formula, so none was compared.", "The gap in r²SCAN+rVV10 is typically 20 to 30% too narrow, by our tests.", "With spin–orbit coupling a gap in r²SCAN+rVV10 is usually too narrow, so it needn't be nearer the real one than the gap without."], "structure": {"cell": {"a": 4.314, "c": 23.535}, "sites": [["K", "3a", 0, 0, 0], ["Y", "3a", 0, 0, 0.4894], ["Te", "3a", 0, 0, 0.2324], ["Se", "3a", 0, 0, 0.7592]], "relaxed_in": "r²SCAN+rVV10", "before_relaxation": {"source": "a calculated one from the Open Quantum Materials Database", "space_group": "R3m", "cell": {"a": 4.345, "c": 23.97}, "sites": [["K", "3a", 0, 0, 0], ["Y", "3a", 0, 0, 0.4895], ["Te", "3a", 0, 0, 0.2315], ["Se", "3a", 0, 0, 0.7602]]}}, "values": {"formation_energy_eV_per_atom": -1.848, "energy_above_hull_meV_per_atom": 15, "cohesive_energy_eV_per_atom": 4.47, "band_gap_eV": 1.69, "gap_is_direct": false, "least_direct_gap_eV": 2.57, "density_g_per_cm3": 4.39, "volume_Å3_per_atom": 31.61, "magnetic_order": "none", "formation_energy_with_spin_orbit_eV_per_atom": -1.843, "band_gap_with_spin_orbit_eV": 1.45, "least_direct_gap_with_spin_orbit_eV": 2.47, "dimensions_of_bonding": 3, "is_polar": true, "nearest_neighbours_Å": {"Y–Se": 2.91, "Y–Te": 3.07, "K–Se": 3.31}, "neighbours": {"K": "3 Se at 3.31 Å and 3 Te at 3.44 Å [KSe₃Te₃ octahedron, angles 78 to 100°]", "Y": "3 Se at 2.91 Å and 3 Te at 3.07 Å [YSe₃Te₃ octahedron, angles 87 to 96°]", "Te": "3 Y at 3.07 Å and 3 K at 3.44 Å", "Se": "3 Y at 2.91 Å and 3 K at 3.31 Å"}, "lowest_mixture_of_other_formulas": [{"formula": "KYSe2", "space_group": "R-3m", "share_of_atoms": 0.5, "formation_energy_eV_per_atom": -2.06, "structure_is_by_analogy": true}, {"formula": "KYTe2", "space_group": "R-3m", "share_of_atoms": 0.5, "formation_energy_eV_per_atom": -1.666, "structure_is_from": "the Materials Project"}], "energy_above_that_mixture_meV_per_atom": 15}, "notes_on_the_results": {"notes": ["Through its 3 Te and 3 Se, Y shares edges with 6 Y. That count leaves out K.", "The formation energy is relative to bcc K, hcp Y (ferromagnetic in r²SCAN+rVV10, unlike the real metal; the moments lower that metal by about 40 meV per Y atom), trigonal Te and trigonal Se.", "No moments survive from a start with parallel spins.", "The band gap is indirect, from Γ to the zone-boundary point k = (0, 0.5, 1). The least direct gap lies at the zone-boundary point k = (0, 0.5, 1). Here k is in the reciprocal axes of the conventional cell."], "on_the_method": {"known_error": "On compounds with a large volume per atom in our tests, it missed measured formation enthalpies by 0.06 eV per atom and volumes by 1.7% on average. Its competing phases and elements may have used any of our builds. Put on one zero, their energies agreed within 0.13 meV per atom in nine of ten, but about one magnetic run in fifty ended in another state."}}, "run_times": {"relaxation_and_ground_state": ["The learned potential PET-MAD, first guess at the structure, which DFT may not use (4 atoms): 18 s on 4 vCPUs (Intel Xeon).", "r²SCAN+rVV10 single point, 3 runs (4 atoms): from 4 s (49 k-points) to 10 s (392 k-points) on 4 vCPUs (Intel Xeon), summing to 23 s.", "r²SCAN+rVV10 relaxation (4 atoms, 81 k-points, 5 steps): 6 s on 4 vCPUs (Intel Xeon).", "r²SCAN+rVV10 single point with band energies, 2 runs (4 atoms, 81 k-points): 6 s (bands at 8 k-points) and 10 s (bands at 50 k-points) on 4 vCPUs (Intel Xeon).", "r²SCAN+rVV10+SOC single point with band energies (4 atoms, 49 k-points, bands at 8 k-points): 8 s on 4 vCPUs (Intel Xeon).", "r²SCAN+rVV10+SOC single point with band energies (4 atoms, 49 k-points, with a search for the band edges over many further k-points): 6 s on 16 vCPUs (Intel Xeon).", "Together these used 6.3 vCPU-minutes."]}}